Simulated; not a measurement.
{"formula": "Y2CoSb", "space_group": "P2_1/m", "property": "altermagnetism and spin splitting", "method": {"name": "r²SCAN", "program": "dft", "known_error": "Its classing of a given order agreed with a second analysis for all 137 antiferromagnets in our tests, so it is as sure as the calculated order and structure."}, "notes": ["The values leave out spin–orbit coupling.", "The remaining notes are on the crystal's structure and ground state.", "r²SCAN puts the magnetic metals Cr, Fe and Co too low in energy beside many of their compounds, so one that has been made can seem unstable, most of all where that element is among its competing phases.", "r²SCAN can give a metal moments that are too large, or that the real one lacks, and can choose the wrong order."], "values": {"is_altermagnet": false, "largest_spin_moment_within_a_sphere_μB": 1.61}, "structure": {"cell": {"a": 6.025, "b": 4.07, "c": 8.415, "beta": 109.21}, "sites": [["Y", "2e", 0.1793, 0.25, 0.4095], ["Y", "2e", 0.738, 0.25, 0.9475], ["Co", "2e", 0.13, 0.25, 0.7856], ["Sb", "2e", 0.6253, 0.25, 0.2901]], "relaxed_in": "r²SCAN", "starting_structure": "a calculated one from the Alexandria database"}, "ground_state": {"method": "r²SCAN", "program": "dft", "energy_above_hull_meV_per_atom": 126, "magnetic_order": "antiferromagnetic"}, "notes_on_the_results": {"notes": ["In the calculated order, spins are parallel out to 4.07 Å, and opposed in all of the Co–Co pairs at 4.83 Å and in none at 4.97 Å. The real crystal's pattern can be another.", "It isn't an altermagnet, since a translation takes one spin's atoms to the other's, which makes the two spins' bands the same at every k-point. None of the orders that were searched is one."]}}